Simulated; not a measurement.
{"formula": "NiSb2O6", "space_group": "P4_2/mnm", "property": "lattice thermal conductivity", "of": {"temperature_K": 300}, "method": {"name": "the phonons' Boltzmann equation with three-phonon, four-phonon and isotope scattering but none by spins, and wave-like tunnelling between branches, on forces from r²SCAN+U", "program": "The DFT code, phono3py 4.13 and FourPhonon 1.3, with our own scripts for the force constants", "known_error": "In our test of r²SCAN near 300 K on 44 crystals that are bonded in three dimensions, it lay typically 13% above single crystals' measured values and 50% above polycrystals', and one in ten was off by a factor of 2. None of those was a metal or a magnet, or held hydrogen."}, "notes": ["The crystal is taken as perfectly ordered, and any mixing of its elements on one kind of site, as in a solid solution, would usually lower the conductivity, and greatly if their masses differ widely.", "The conductivity is a mean over directions, for the perfect lattice as it is at 0 K, whether or not that survives to this temperature.", "The force constants were fitted to the forces in 34 randomly displaced supercells, with Born charges found by perturbation theory with PBEsol+U, on the crystal as relaxed in that, with a U of 6.2 eV on Ni.", "The strongest bonds set the cubic forces' share, which says little of a loosely held atom.", "The carriers' medians are weighted by the heat that each mode carries, and that of the free path needn't be the product of the other two. These medians follow whichever modes still carry the heat, so more scattering can raise them.", "Branches are counted from the lowest at each wavevector.", "The phonons' mesh has 405 wavevectors, and a listed mode's share of the heat is that of all its equivalent wavevectors together. The modes nearest Γ also stand for the longer waves that the mesh misses, so their shares, and those of the lowest frequencies, depend on the mesh.", "Tunnelling between branches is in the conductivity, and is left out of the shares of the heat and of the medians.", "The grains' walls are taken to scatter every phonon. The values by axis within one grain have the bulk crystal's tunnelling.", "An element's sites are numbered in the order in which the structure lists them.", "The heat capacity and the diffusivity too are the vibrations' alone.", "Wavevectors q are in the reciprocal axes of the conventional cell.", "The values leave out spin–orbit coupling.", "The remaining notes are on the crystal's structure and ground state.", "In our tests on oxides of divalent Mn or Ni, the gap in r²SCAN with a U was mostly too narrow, by up to 1.8 eV.", "r²SCAN+U can choose the wrong magnetic order, or give one to a crystal that really has none."], "values": {"conductivity_W_per_m_K": 30, "conductivity_by_axis_W_per_m_K": {"a": 28, "b": 28, "c": 34}, "isotopically_pure_conductivity_W_per_m_K": 31, "conductivity_in_100_nm_grains_W_per_m_K": 15, "conductivity_by_axis_within_one_100_nm_grain_W_per_m_K": {"a": 15, "b": 15, "c": 16}, "frequency_below_which_heat_is_carried_in_100_nm_grains_cm-1": {"50%": 120, "90%": 257}, "percent_of_heat_by_the_lowest_three_branches_in_100_nm_grains": 52, "lattice_thermal_diffusivity_mm2_per_s": 11, "isochoric_heat_capacity_MJ_per_m3_K": 2.69, "heat_carriers": {"median_free_path_nm": 98, "median_speed_km_per_s": 3.8, "median_lifetime_ps": 23, "percent_of_heat_capacity_that_carries_half_the_heat": 1.4}, "frequency_below_which_heat_is_carried_cm-1": {"50%": 94, "90%": 199}, "percent_of_heat_by_frequency_cm-1": {"0 to 50": 18, "50 to 100": 36, "100 to 150": 28, "150 to 200": 7, "200 to 250": 4, "250 to 300": 3, "over 300": 3}, "percent_of_heat_by_branch": {"1": 29, "2": 19, "3": 20, "4": 7, "5": 8, "6": 1, "7 to 54": 16}, "modes_that_carry_the_most_heat": [{"branch": 3, "at": "q = (1/9, 0, 1/5)", "equivalent_wavevectors": 8, "frequency_cm-1": 77, "speed_km_per_s": 7.2, "lifetime_ps": 39, "percent_of_heat": 4.3}, {"branch": 3, "at": "q = (0, 0, 1/5)", "equivalent_wavevectors": 2, "frequency_cm-1": 58, "speed_km_per_s": 8.0, "lifetime_ps": 98, "percent_of_heat": 3.6}, {"branch": 3, "at": "q = (1/9, 0, 0)", "equivalent_wavevectors": 4, "frequency_cm-1": 50, "speed_km_per_s": 6.2, "lifetime_ps": 66, "percent_of_heat": 3.3}, {"branch": 1, "at": "q = (1/9, 0, 0)", "equivalent_wavevectors": 4, "frequency_cm-1": 31, "speed_km_per_s": 3.9, "lifetime_ps": 160, "percent_of_heat": 3.1}, {"branch": 1, "at": "q = (1/9, 0, 1/5)", "equivalent_wavevectors": 8, "frequency_cm-1": 41, "speed_km_per_s": 3.8, "lifetime_ps": 92, "percent_of_heat": 2.8}, {"branch": 5, "at": "q = (1/9, 0, 2/5)", "equivalent_wavevectors": 8, "frequency_cm-1": 124, "speed_km_per_s": 7.1, "lifetime_ps": 26, "percent_of_heat": 2.1}, {"branch": 1, "at": "q = (1/9, 1/9, 1/5)", "equivalent_wavevectors": 8, "frequency_cm-1": 41, "speed_km_per_s": 3.3, "lifetime_ps": 90, "percent_of_heat": 1.9}, {"branch": 2, "at": "q = (1/9, 0, 1/5)", "equivalent_wavevectors": 8, "frequency_cm-1": 51, "speed_km_per_s": 4.8, "lifetime_ps": 39, "percent_of_heat": 1.9}], "heat_capacity_weighted_anharmonic_linewidth_percent_of_frequency": 0.77, "cubic_forces_at_classical_thermal_displacements_percent_of_harmonic": 13, "four_phonon_percent_of_heat_carrying_phonons_scattering": 3, "tunnelling_percent_of_conductivity": 1}, "structure": {"cell": {"a": 4.661, "c": 9.256}, "sites": [["Ni", "2a", 0, 0, 0], ["Sb", "4e", 0, 0, 0.3323], ["O", "4f", 0.3097, 0.3097, 0], ["O", "8j", 0.302, 0.302, 0.3284]], "relaxed_in": "r²SCAN+U (U = 2.4 eV on Ni)", "starting_structure": "a calculated one from the Materials Project"}, "ground_state": {"method": "r²SCAN+U", "program": "dft", "energy_above_hull_meV_per_atom": 0, "magnetic_order": "antiferromagnetic"}, "notes_on_the_results": {"notes": ["The forces are those of the antiferromagnetic state that was calculated, at 0 K. Its spins then have less symmetry than the crystal, so the fit averages the force constants over their domains, and misses the harmonic forces by 0.7%. Heat that the spins carry is left out, and so is their scattering of phonons. That scattering would lower the lattice's part, above all where the spins are disordered. In our test at 300 K, MnF₂, MnO and MnTe, and NiO and Fe₂O₃ with a U, came out at 0.7 to 1.4 times their measured conductivities, but Cr₂O₃ at 3.4 times.", "The conductivity would be 4% higher without four-phonon scattering, and 1% higher in the relaxation-time approximation.", "Our own correction for the longest sound waves, which phono3py's mesh samples poorly, gives 12% of the conductivity.", "By the fitted force constants, the lowest optical mode at Γ is 111 cm⁻¹, moving the atoms mostly perpendicular to c, with 88% of its kinetic energy on Sb and 12% on O (10% on O2); and the lowest mode of the waves that double the cell, at Z, is 67 cm⁻¹, moving the atoms mostly perpendicular to c, with 66% of its kinetic energy on Sb, 21% on O (15% on O2) and 13% on Ni.", "A separate calculation of its harmonic spectrum, by frozen waves, found no imaginary mode at its own wavevectors."]}, "run_times": {"this_property": ["Drawing of randomly displaced supercells: 3 s on 4 vCPUs (AMD EPYC).", "r²SCAN+U single point, 38 runs (spin-polarised): from 59 s (108 atoms, 2×2×2 k-mesh) to 4.8 min (180 atoms, 9 k-points) on 16 vCPUs (AMD EPYC), summing to 74 min.", "PBEsol+U single point (36 atoms, 24 k-points, spin-polarised): 25 s on 4 vCPUs (AMD EPYC).", "PBEsol+U single point (36 atoms, 90 k-points, spin-polarised): 25 s on 16 vCPUs (AMD EPYC).", "PBEsol+U relaxation (36 atoms, 24 k-points, spin-polarised, 6 steps): 23 s on 16 vCPUs (AMD EPYC).", "PBEsol+U single point with band energies, 2 runs (36 atoms, 90 k-points, spin-polarised): 29 s (bands at 4 k-points) and 70 s (bands at 52 k-points) on 16 vCPUs (AMD EPYC).", "PBEsol+U DFPT permittivity and Born charges with their ground state (36 atoms, 72 k-points, 360-point k-mesh for the field's response in a reduced basis, spin-polarised): 9.8 min on 32 vCPUs (AMD EPYC).", "phono3py and FourPhonon, phonon Boltzmann transport with three-phonon scattering and randomly sampled four-phonon processes, after a fit of force constants to given forces (18 atoms, 405 three-phonon q-points): 2.6 min on 16 vCPUs (AMD EPYC).", "Together these used 26 vCPU-hours."]}}